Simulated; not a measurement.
{"defect": "a dangling bond on Ge, backed by three Ge", "passivant": "B in place of the Ge", "place": "0.6 Å into the Ge from interface 2, the lower (001) face of Ge under HfO₂", "stack": "HfO₂ on Ge(001)", "series": ["one dangling bond's passivants (at H107, a dangling bond on Ge, backed by three Ge) in a stack of HfO₂ on Ge(001), by the passivant", "B in place of the Ge on the dangling bonds in a stack of HfO₂ on Ge(001)"], "model": "The clean cell has 215 atoms and is 11.4 × 11.4 Å in the plane. It repeats 15 Å of Ge and 13 Å of amorphous HfO₂, with no vacuum. The cell is a periodic stack of 15 Å of Ge(001), at its own r²SCAN lattice in the plane, and 13 Å of amorphous HfO₂, of about 10.0 g/cm³. The channel's two faces have 24 Ge–O and 4 Ge–H bonds, and 2 Ge–Ge between their own atoms. The film has just enough oxygen to close every shell. The learned potentials NEP89 and PET-MAD melted the film and cooled it over about 160 ps, with restraints that kept the faces' chosen bonds, the layers and a small dipole, and kept it from crystallising. It was chosen from several such quenches for a clean gap and a weak field in the channel, in r²SCAN. r²SCAN made and undid 12 defects in it, to let it settle, and relaxed its atoms and its period. A real interface has many local structures, and this is only one model.", "method": "Plane-wave PAW DFT in our DFT code, with waves that fade out about a cutoff of 510 eV and end at 561, the one k-point (¼, ¼, ¼) and 0.01 eV of Gaussian smearing. The meta-GGA r²SCAN and the screened hybrid HSE06 each relaxed all the atoms, at a fixed lattice. The learned potential PET-MAD, which knows no charge, relaxed 8 starts of the bare defect and 16 with the passivant, and proposed their forms. Rough neutral single points, and then the relaxed states' orbitals, suggested which charges could be stable with the Fermi level between about -1.6 and 2.5 eV on HSE06's scale below. No charge past ±4 was tried, nor past ±2 in a cell that differs from the clean one only by an O atom or an added H. r²SCAN relaxed the likeliest forms, and any that were built by rule, with the charge +1, 0 or −1 when bare and 0, −1 or −2 with the passivant. In the end each charge's Gaussian was moved across the layers from the defect's centre, by its fitted dipole over that charge and by 4 Å at most. The dipole was fitted again there, and that correction is the one used unless it gave a lower energy. The forms were then ranked again. HSE06 relaxed the lowest of them, and further starts. Each charge's lowest state was then solved again with a free spin and a search for lower electronic states. A charge counts only if it stays at the defect, and its periodic images are removed by this study's own solution of Komsa and Pasquarello's model for layered dielectrics. The single points are only of the charges that HSE06 holds. So small a cell can't show a shallow level. A layer's band edges are calculated apart, in the same functional on a k-mesh, and lined up by the potential at its inner atoms. They are the bulk material's, and lack a thin layer's confinement, though a monolayer's are those of the lone sheet. A crystal's have r²SCAN's shift from spin–orbit coupling, which nothing else has, and a glass's lie in the tails of its bands. No energy has vibrations or temperature.", "known_errors": "Against 10 measured activation energies of H₂'s reaction with dangling bonds and of the H's loss, with zero-point terms, HSE06 was 0.35 eV off on average (16% of their size). That missed our marks, but beat predicting no change between like cases. The others' mean misses were: HISS 0.36 eV (17%), r²SCAN 0.39 eV (18%). At the Si and Ge of a channel, its barriers counted from H₂ in the gas were on average 0.33 eV too low (21%), and its energies to free an H atom 0.48 eV too high (18%). Some of the measured barriers count from H₂ dissolved in the oxide, which could move that first error by 0.1 eV (6%) either way. Those are all in Si, SiGe, SiC or SiO₂, and no other material's, passivant's or step's energy was checked. r²SCAN's anharmonic X–H stretches were on average 2.6% from 12 measured ones, some of them on free surfaces. That failed our check, as it did no better between like cases than predicting no change. Against 10 measured levels of dangling bonds at Si and SiC under SiO₂, HSE06 was 0.58 eV off on average (28% of the gap). That failed our check, as it did no better between like cases than predicting no change. On Si its +1/0 levels were on average 0.31 eV too low (28%), and its 0/−1 levels 0.13 eV too high (12%). On SiC those of a C adatom over a second-layer C, which may not be the measured centre, were 2.01 eV too high (62%). Against 46 measured levels of main-group defects in bulk crystals, placed in the middle of such stacks' channels, HSE06 gave a value for 43, and was 0.13 eV off on average (7% of the gap). That missed our marks, but beat predicting no change between like cases. Against 24 measured levels of transition metals placed likewise, HSE06 was 0.18 eV off on average (13% of the gap). That passed our check. Against 9 measured levels in insulators, which are less surely assigned, HSE06 gave a value for 7, and was 0.54 eV off on average (8% of the insulator's calculated gap), mostly too low. That missed our marks, but beat predicting no change between like cases. Against 36 measured valence offsets at insulators, HSE06 was 0.73 eV off on average (36% of their size), mostly too low. That missed our marks, but beat predicting no change between like cases. HSE06's isotropic hyperfine couplings were a median of 22% from 9 measured ones. That missed our marks, but beat predicting no change between like cases. This stack's HSE06 barrier for holes from Ge into amorphous HfO₂, as a mean over its interfaces, is 0.86 eV (32%) under the median of 6 laboratories' measurements, which span 0.6 eV. This stack's HSE06 barrier for electrons from Ge into amorphous HfO₂, as a mean over its interfaces, is 1.05 eV (53%) over the median of 3 laboratories' measurements. A 4×4 k-mesh moved r²SCAN's formation energies of seven defects by up to 0.03 eV (about 1%) in a stack on Si that is 12 Å wide, and a Si vacancy's by 0.18 eV (about 5%) in one of 11 Å. The search for forms had one round unless the method says two, and it can miss a lower one, above all in a glass. After one round, a harder search put some charge over 0.1 eV lower in r²SCAN in 18 of 70 random defects, by 0.55 eV on average (19% of those formation energies) and up to 1.3. After two, a third round did so in 8 of 50 others, by 0.47 eV on average (23% of those formation energies) and up to 1.0. A state with fewer than two unpaired electrons had our DFT code's light search for lower electronic states, and its standard one lowered none of 180 such states. In 139 defects, VASP's r²SCAN levels on the same structures differed by 0.02 eV on average (0.8% of the first layer's HSE06 gap). In 73 cases drawn at random, a wider search from another seed found a passivated form over 0.1 eV lower in r²SCAN for 21, by up to 3.44 eV (74% of its binding energy). In 69 cases, VASP's r²SCAN binding energy on the same structures differed by 0.03 eV on average (0.5%).", "notes": ["At a level outside the gap of Ge, one of the two charges would in time give its carrier to those bands. It stays at the defect here, since this thin cell's gap is wider or its own atoms hold it."], "conventions": "Edges, levels and orbitals count from each functional's own valence edge of Ge, where that layer comes nearest to the bare defect. A built-in field makes that edge vary with depth, which moves any energy that changes the charge. A binding energy is what it takes to remove the passivant, and a reaction energy is negative where passivation gives energy off. A solid element has its r²SCAN structure, a dense k-mesh, and no spin unless it's Cr, Mn, Fe, Co or Ni. An energy at an edge or at mid-gap has the Fermi level there in Ge, and each defect in its lowest held charge. Atoms keep their numbers in the clean stack, added ones follow those, and z runs across the layers. Each near atom is at its periodic image nearest the defect, so a bond may cross the cell's edge. An IAO charge is an atom's charge in our DFT code's intrinsic atomic orbitals.", "band_edges_eV": {"HSE06": {"Ge": {"valence": 0.0, "conduction": 0.67}, "amorphous HfO₂": {"valence": -1.79, "conduction": 3.76}}, "HISS": {"Ge": {"valence": 0.0, "conduction": 0.93}, "amorphous HfO₂": {"valence": -2.1, "conduction": 4.25}}, "TASK": {"Ge": {"valence": 0.0, "conduction": 0.73}, "amorphous HfO₂": {"valence": -1.37, "conduction": 3.95}}, "r²SCAN": {"Ge": {"valence": 0.0, "conduction": 0.26}, "amorphous HfO₂": {"valence": -1.26, "conduction": 3.18}}, "G₀W₀ from HSE06, in the bulk crystal, on HSE06's scale, with no like correction to the defect's levels": {"known_error": "G₀W₀'s edges aren't shown to be better than the hybrids'.", "Ge": {"valence": -0.51, "conduction": 0.27}}}, "reaction_energy_at_mid-gap_eV": {"exchanging atoms with α-rhombohedral B and Ge": {"HSE06": 1.45, "HISS": 1.4, "r²SCAN": 1.44}}, "effect on the gap of Ge": {"bare, it has the charge −1 across the gap, as a fixed charge or an ionised acceptor; with the passivant, it has a deep level in the gap": ["HSE06", "TASK"], "bare, it has a deep level in the gap; with the passivant, it has a deep level in the gap": ["HISS"], "bare, it has the charge −1 across the gap, as a fixed charge or an ionised acceptor; with the passivant, it is neutral across the gap": ["r²SCAN"]}, "lowest_held_charges_as_the_Fermi_level_rises_through_that_gap": {"bare": {"HSE06": ["−1"], "HISS": ["0", "−1"], "TASK": ["−1"], "r²SCAN": ["−1"]}, "passivated": {"HSE06": ["0", "−1"], "HISS": ["0", "−1"], "TASK": ["0", "−1"], "r²SCAN": ["0"]}}, "charge_transition_levels_eV": {"bare": {"+1/0": {"HSE06": -0.3, "HISS": -0.18, "TASK": -0.55, "r²SCAN": -0.52}, "0/−1": {"HSE06": -0.02, "HISS": 0.27, "TASK": -0.14, "r²SCAN": -0.22}}, "passivated": {"0/−1": {"HSE06": 0.6, "HISS": 0.8, "TASK": 0.54, "r²SCAN": 0.34}}}, "agreement_of_the_functionals": {"all_give_the_reaction_with_the_elements_one_sign": true}, "bare_at_mid-gap_in_HSE06": [{"charge": "−1", "net_spin_moment_mu_B": 0, "atoms": [{"atom": "Ge5", "bonds_angstrom": {"Ge10": 2.511, "Ge13": 2.515, "Ge4": 2.609}, "bond_angles_degrees": [90.8, 93.7, 94.9], "iao_charge": -0.16, "iao_charge_in_the_clean_stack": 0.05}], "largest_move_of_a_host_atom_angstrom": {"within 5 Å": 0.51, "beyond": 0.06}, "included_correction_for_periodic_images_eV": 0.06}], "passivated_in_HSE06": [{"charge": "0", "net_spin_moment_mu_B": 0, "atoms": [{"atom": "B216", "bonds_angstrom": {"Ge10": 2.058, "Ge13": 2.072, "Ge4": 2.203}, "bond_angles_degrees": [116.7, 117.7, 118.2], "iao_charge": -0.35}], "new_bonds_angstrom": {"Ge4–B216": 2.2, "Ge10–B216": 2.06, "Ge13–B216": 2.07}, "largest_move_of_a_host_atom_angstrom": {"within 5 Å": 0.26, "beyond": 0.14}, "localised_orbitals": [{"eV": 0.86, "spin": "both", "filling": 0.0, "share_on_the_near_atoms": 0.68, "largest_shares": {"B216": 0.38}}], "included_correction_for_periodic_images_eV": 0.0, "near_atoms_angstrom": {"B216": [0.0, 0.0, 0.0], "Ge10": [-0.66, -1.84, 0.64], "Ge13": [1.82, 0.65, 0.75], "Ge4": [-1.51, 1.51, -0.51], "Ge18": [-2.17, -0.65, 2.24], "Ge23": [0.65, 2.24, 2.25], "O106": [-2.1, 1.83, -2.11], "Ge9": [-3.47, 0.76, 0.73], "Ge12": [-0.76, 3.52, 0.71], "Ge26": [-0.75, 0.78, 3.62], "Ge8": [3.15, 2.11, -0.68], "O101": [1.83, 3.13, -1.4], "Ge2": [-2.23, -3.27, -0.63], "Ge21": [0.7, -3.44, 1.95], "Ge22": [3.48, -0.61, 2.09], "O102": [-3.3, -2.04, -1.42], "O110": [3.76, 1.15, -2.01]}}, {"charge": "−1", "net_spin_moment_mu_B": 1, "atoms": [{"atom": "B216", "bonds_angstrom": {"Ge10": 2.061, "Ge13": 2.063, "Ge4": 2.136}, "bond_angles_degrees": [112.7, 114.2, 115.8], "iao_charge": -0.61}], "new_bonds_angstrom": {"Ge4–B216": 2.14, "Ge10–B216": 2.06, "Ge13–B216": 2.06}, "largest_move_of_a_host_atom_angstrom": {"within 5 Å": 0.27, "beyond": 0.13}, "hirshfeld_spins": {"B216": 0.5}, "hyperfine_couplings_MHz": [{"atom": "B216", "isotope": "B-11", "isotropic": 127.0, "principal_values": [95.8, 96.1, 189.2]}, {"atom": "Ge18", "isotope": "Ge-73", "isotropic": -37.8, "principal_values": [-40.6, -36.8, -35.9]}, {"atom": "Ge23", "isotope": "Ge-73", "isotropic": -36.4, "principal_values": [-39.3, -35.4, -34.5]}, {"atom": "Ge13", "isotope": "Ge-73", "isotropic": 13.9, "principal_values": [12.6, 13.4, 15.9]}], "localised_orbitals": [{"eV": 0.34, "spin": "up", "filling": 1.0, "share_on_the_near_atoms": 0.74, "largest_shares": {"B216": 0.42}}], "included_correction_for_periodic_images_eV": 0.05}, {"charge": "−2", "net_spin_moment_mu_B": 0, "atoms": [{"atom": "B216", "bonds_angstrom": {"Ge13": 2.02, "Ge10": 2.032, "Ge4": 2.106}, "bond_angles_degrees": [108.9, 112.1, 114.5], "iao_charge": -0.79}, {"atom": "O93", "bonds_angstrom": {"Ge82": 1.714, "Hf214": 2.065}, "bond_angles_degrees": [141.2], "iao_charge": -0.8, "iao_charge_in_the_clean_stack": -0.8}, {"atom": "Hf137", "bonds_angstrom": {"O172": 2.005, "O167": 2.02, "O186": 2.031, "O211": 2.04, "O115": 2.125, "O89": 2.508}, "iao_charge": 1.53, "iao_charge_in_the_clean_stack": 1.56}, {"atom": "Hf119", "bonds_angstrom": {"O159": 1.985, "O192": 1.997, "O195": 2.017, "O151": 2.035, "O204": 2.073}, "iao_charge": 1.52, "iao_charge_in_the_clean_stack": 1.56}, {"atom": "O125", "bonds_angstrom": {"Hf153": 2.109, "Hf122": 2.132, "Hf202": 2.323, "Hf166": 2.474}, "bond_angles_degrees": [88.0, 90.9, 91.7, 102.9, 137.0, 159.9], "iao_charge": -0.79, "iao_charge_in_the_clean_stack": -0.79}, {"atom": "O190", "bonds_angstrom": {"Hf177": 2.085, "Hf166": 2.092, "Hf134": 2.104}, "bond_angles_degrees": [109.9, 110.2, 133.1], "iao_charge": -0.78, "iao_charge_in_the_clean_stack": -0.81}, {"atom": "Hf128", "bonds_angstrom": {"O195": 2.016, "O200": 2.045, "O165": 2.114, "O133": 2.154, "O171": 2.163, "O118": 2.191, "O201": 2.416}, "iao_charge": 1.55, "iao_charge_in_the_clean_stack": 1.59}, {"atom": "O196", "bonds_angstrom": {"Hf188": 2.1, "Hf126": 2.126, "Hf145": 2.138}, "bond_angles_degrees": [99.6, 108.7, 151.2], "iao_charge": -0.8, "iao_charge_in_the_clean_stack": -0.8}], "new_bonds_angstrom": {"Ge4–B216": 2.11, "Ge10–B216": 2.03, "Ge13–B216": 2.02, "O125–Hf202": 2.32, "Hf131–O198": 2.24}, "broken_bonds_angstrom": {"O93–Hf137": 3.2, "Hf119–O125": 3.0, "Hf119–O190": 3.42, "Hf128–O196": 3.05, "O150–Hf202": 2.98, "O151–Hf177": 3.0, "Hf153–O198": 2.98}, "largest_move_of_a_host_atom_angstrom": {"within 5 Å": 0.37, "beyond": 0.58}, "localised_orbitals": [{"eV": 1.13, "spin": "both", "filling": 1.0, "share_on_the_near_atoms": 0.67, "largest_shares": {"B216": 0.36}}], "included_correction_for_periodic_images_eV": 0.19}], "charges_tried_and_not_held_with_the_passivant": {"r²SCAN": {"−2": "an electron lay in the stack's own empty states, wholly or in part"}}, "run_times": ["r²SCAN relaxation in our DFT code, 8 runs (214 to 215 atoms): 202 to 839 s each on 16 vCPUs (AMD EPYC, Intel Xeon).", "search of the defect's forms with the learned potential PET-MAD, 2 runs (214 atoms): 139 to 164 s each on 16 vCPUs (AMD EPYC, Intel Xeon).", "r²SCAN single point with a search for lower states in our DFT code, 4 runs (214 to 215 atoms): 178 to 524 s each on 32 vCPUs (AMD EPYC, Intel Xeon).", "r²SCAN rough single points on the proposed forms in our DFT code, 3 runs (214 atoms): 74 to 269 s each on 16 vCPUs (AMD EPYC, AMD EPYC 9755).", "HSE06 relaxation in our DFT code (215 atoms): 27 s on one H200.", "HSE06 single point with a search for lower states in our DFT code, 4 runs (214 to 215 atoms): 62 to 68 s each on one H200.", "HSE06 relaxation in our DFT code, 3 runs (214 atoms): 314 to 709 s each on 32 vCPUs (AMD EPYC).", "r²SCAN relaxation in our DFT code, 10 runs (214 atoms): 14 to 24 s each on one H100.", "r²SCAN single point with a search for lower states in our DFT code, 5 runs (214 atoms): 19 to 52 s each on one H100.", "HSE06 relaxation in our DFT code, 3 runs (214 atoms): 23 to 46 s each on one H100.", "HSE06 single point with a search for lower states in our DFT code, 3 runs (214 atoms): 63 to 77 s each on one H100.", "HISS single point with a search for lower states in our DFT code, 4 runs (214 to 215 atoms): 72 to 97 s each on one H200.", "TASK single point with a search for lower states in our DFT code, 4 runs (214 to 215 atoms): 187 to 402 s each on 32 vCPUs (AMD EPYC, Intel Xeon).", "HISS single point with a search for lower states in our DFT code, 3 runs (214 atoms): 77 to 113 s each on one H100.", "TASK single point with a search for lower states in our DFT code, 3 runs (214 atoms): 19 to 32 s each on one H100."]}